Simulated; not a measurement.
{"formula": "RbAgPuS3", "space_group": "P2_1/m", "property": "effective masses", "method": {"name": "r²SCAN+rVV10 without spin–orbit coupling or phonons, as the bare bands' conductivity masses, averaged over each edge's carriers at 300 K", "program": "The DFT code and BoltzTraP2 26.3.1", "known_error": "We have no test on magnets or on bands as narrow as its electrons', whose masses depend strongly on the functional, and whose real carriers often hop as small polarons."}, "notes": ["A carrier's mass is the harmonic mean over directions.", "The distance to the next band is the least at one k-point, among the states within 0.1 eV of the edge.", "A density-of-states mass is that of one band with both spins which would hold as many carriers.", "The moments are held in their order, which a real crystal may have lost at 300 K. Another order, even of nearly the same energy, can halve or double a heavy mass.", "Values are capped at 50 mₑ. A heavier mass is only rough, and the interpolation's noise can make it far too light.", "In reality an actinide's 5f bands are much changed by spin–orbit coupling and by correlation, which are left out, so the figures for any edge that is made of them are only a rough guide.", "Coordinates of k are in the reciprocal axes of the conventional cell.", "The remaining notes are on the crystal's structure and ground state.", "A partly filled 5f shell has several states in r²SCAN, and a calculation can end in one that is up to 0.1 eV per atom above the lowest, with another gap and another ranking of the magnetic orders.", "r²SCAN puts the filled 5f levels of plutonium too high and the empty ones too low, so the real gap may be much wider than r²SCAN's.", "r²SCAN+rVV10 can choose the wrong magnetic order, or give one to a crystal that really has none."], "caution": "Some of these results are doubtful; see the notes after them.", "structure": {"cell": {"a": 8.609, "b": 4.122, "c": 9.448, "beta": 107.67}, "sites": [["Rb", "2e", 0.2192, 0.25, 0.2598], ["Ag", "2e", 0.0754, 0.25, 0.5991], ["Pu", "2e", 0.6804, 0.25, 0.1523], ["S", "2e", 0.1256, 0.25, 0.8747], ["S", "2e", 0.5326, 0.25, 0.8526], ["S", "2e", 0.7629, 0.25, 0.4458]], "relaxed_in": "r²SCAN+rVV10", "starting_structure": "a calculated one from the Alexandria database"}, "values": {"electron_mass_mₑ": 5.9, "electron_masses_by_direction_mₑ": {"along [101]": 2.8, "along b": 6.7, "at 5° from [10−1]": "over 50"}, "electron_density_of_states_mass_mₑ": 7.5, "effective_density_of_conduction_states_at_300_K_per_cm3": 5.1e+20, "conduction_bottom_at": "near k = (0.44, 0.37, −0.45)", "distance_to_the_next_conduction_band_of_its_spin_eV": 0.0, "distance_to_the_conduction_bottom_of_the_other_spin_eV": 1.34, "hole_mass_mₑ": 1.6, "hole_masses_by_direction_mₑ": {"along b": 0.55, "at 4° from [101]": 8.7, "at 9° from [10−1]": "over 50"}, "hole_density_of_states_mass_mₑ": 2.4, "effective_density_of_valence_states_at_300_K_per_cm3": 9.4e+19, "valence_top_at": "Γ", "distance_to_the_next_valence_band_of_its_spin_eV": 0.01, "distance_to_the_valence_top_of_the_other_spin_eV": 0.09}, "ground_state": {"method": "r²SCAN+rVV10", "program": "dft", "energy_above_hull_meV_per_atom": 42, "magnetic_order": "ferromagnetic", "kind_of_order_is_decided_in_this_method": false}, "notes_on_the_results": {"notes": ["Electrons, whose edge lies at a point near k = (0.44, 0.37, −0.45): 2.84 mₑ along [101], 6.72 along b and 110 at 5° from [10−1], with a harmonic mean of 5.89. Their density-of-states mass, that of one band with both spins which would hold as many carriers as all their valleys do, is 7.48 mₑ. At the edge's own wavevector, the next band of its spin lies 0.09 eV higher. Among the states within 0.1 eV of the edge, that vertical distance falls to zero. The other spin's edge lies about 1.34 eV higher.", "Holes, whose edge lies at Γ: 0.55 mₑ along b, 8.73 at 4° from [101] and 92 at 9° from [10−1], with a harmonic mean of 1.56. Their density-of-states mass, that of one band with both spins which would hold as many carriers as all their valleys do, is 2.42 mₑ. At the edge's own wavevector, the next band of its spin lies 0.08 eV lower. Among the states within 0.1 eV of the edge, that vertical distance falls to about 0.01 eV. The other spin's edge lies about 0.09 eV lower.", "The gap of these bands, 0.25 eV, is well under HSE06's, 0.94, so their edges may be other states than the real ones, or have other shapes.", "The remaining notes are on the crystal's structure and ground state.", "The crystal lies 42 meV per atom above another structure of this formula, one built by analogy with a form of RbAgUS₃, in space group Cmcm.", "The ground state's moments on plutonium are the spins alone, without the orbital moments that spin–orbit coupling brings. The real moments on plutonium, and their order, may be quite different, or they may vanish.", "The magnetic order is undecided, since the lowest states are too close to rank with confidence.", "The gap depends on the order: in r²SCAN+rVV10 and on the same k-points, another state, with opposed spins and no net moment, has a gap that is 0.09 eV wider."]}, "run_times": {"this_property": ["r²SCAN+rVV10 single point with band energies, 6 runs (12 atoms, 192 k-points, spin-polarised): from 46 s (bands at 52 k-points) to 2.8 min (bands at 296 k-points) on 16 vCPUs, summing to 11 min.", "BoltzTraP2, band interpolation and Boltzmann transport (12 atoms, 11 bands, 564 irreducible k-points): 5 s on 4 vCPUs (AMD EPYC).", "Together these used 3.0 vCPU-hours."]}}